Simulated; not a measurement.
{"material": "amorphous Ge₀.₈Si₀.₂O₂ on GaN", "family": "amorphous insulators on GaN and silicon carbide", "design": {"channel": "GaN", "host": "Ge", "guest": "Si", "share": 0.2, "nitrogen": 0}, "what": "one cell of amorphous Ge₀.₈Si₀.₂O₂", "formula": "Ge32O80Si8", "method": "Quenched from the melt with the learned potential PET-MAD, which also gave the vibrations, and relaxed with its cell in r²SCAN (our DFT code). The gap with vibrations is from one snapshot, so its difference from the gap at rest is noisy. A gap is at Γ. It passes over one filled level for every 20 anions, and up to as many empty ones that are spread over fewer than ten atoms. The optical permittivity is from r²SCAN in VASP.", "check_against_measurements": {"summary": "Barriers for holes were compared with 18 photoemission values from three groups, mostly of simple oxides on GaN. A change of insulator within one group's values was 0.63 eV off, against 1.03 eV for predicting no change, but among the metal oxides alone it was hardly better than predicting no change. Barriers for electrons failed the same check (1.6 eV off, no better than no change), and oxynitrides, the interface's own dipole and the other properties are unchecked.", "properties": {"barrier for holes": {"bar": "missed, with an error in a change of 0.63 eV, where 0.5 was allowed and predicting no change gives 1.03", "least_change_taken_as_resolved": "0.65 eV"}}, "failed": {"barrier for electrons": "an error in a change of 1.63 eV, against a bar of 0.50 and 1.60 for predicting no change"}}, "known_limit": "Against 12 measured cases on GaN and SiC, ten of this method's conduction edges were within about 0.8 eV, as often high as low. MgO's was about 3 eV too low, and that of an oxide of Al and Ti 1.5 eV too high. So a change in the barrier for electrons between insulators was no better than predicting none.", "caveats": ["By our own rule, a cell is partly crystallised if its cations' strongest Bragg peak is over half a perfect crystal's. Glassy ones have 0.15 to 0.4 of it, and some lie between.", "The hybrid's gaps of these glasses can miss those of real films by about 2 eV either way. Silica's is 9.9 eV against a measured 8.9 (Afanas'ev and Stesmans, 2000), and MgO's barriers on GaN are 2.3 eV for holes and 0.1 for electrons, against a measured 1.2 and 2.8 (Supardan and colleagues, 2019)."], "quench_ps": 14.4, "partly_crystallised": false, "density_g_cm3": 3.349, "optical_permittivity_zz": 2.46, "gap_ev": {"r2scan": 3.753, "hse06": 4.953, "dielectric_dependent_pbe0": 7.368, "dielectric_dependent_pbe0_with_vibrations": 7.081}, "cations": {"Ge": {"anions_around": 4.188, "median_bond_angstrom": 1.746}, "Si": {"anions_around": 4.0, "median_bond_angstrom": 1.628}}, "largest_force_left_ev_angstrom": 0.041, "structure_from_learned_potential": {"lattice_angstrom": [[12.381, 0.0, 0.0], [0.0, 12.381, 0.0], [0.0, 0.0, 12.381]], "sites_fractional": [["O", 0.3932, 0.7809, 0.7962], ["Ge", 0.2279, 0.6876, 0.2739], ["O", 0.906, 0.4986, 0.9622], ["O", 0.7831, 0.3277, 0.9087], ["Ge", 0.5328, 0.9041, 0.025], ["O", 0.1245, 0.5398, 0.8832], ["Ge", 0.2204, 0.4466, 0.8397], ["O", 0.6074, 0.9926, 0.1061], ["O", 0.2561, 0.9206, 0.552], ["Ge", 0.0489, 0.7191, 0.6632], ["O", 0.425, 0.28, 0.6697], ["O", 0.3173, 0.7486, 0.187], ["O", 0.65, 0.4282, 0.2489], ["O", 0.7758, 0.8303, 0.7844], ["O", 0.7225, 0.8253, 0.218], ["O", 0.054, 0.0444, 0.5793], ["O", 0.5327, 0.9293, 0.3109], ["O", 0.1648, 0.3195, 0.8012], ["Ge", 0.4143, 0.2419, 0.3869], ["Ge", 0.6205, 0.5072, 0.7003], ["O", 0.4376, 0.1027, 0.3998], ["O", 0.0937, 0.1627, 0.4239], ["O", 0.5549, 0.4341, 0.0424], ["O", 0.4863, 0.0784, 0.7084], ["O", 0.8362, 0.5784, 0.4802], ["Ge", 0.6772, 0.2737, 0.8375], ["Si", 0.7551, 0.7275, 0.1352], ["O", 0.2815, 0.2758, 0.421], ["Ge", 0.6515, 0.9466, 0.235], ["Ge", 0.1707, 0.2378, 0.3411], ["O", 0.4682, 0.5805, 0.1836], ["Ge", 0.9597, 0.9774, 0.0213], ["O", 0.2967, 0.3825, 0.9428], ["Ge", 0.999, 0.7456, 0.1344], ["Ge", 0.0349, 0.5498, 0.9904], ["O", 0.7056, 0.1494, 0.7794], ["O", 0.035, 0.801, 0.7761], ["Ge", 0.5326, 0.2932, 0.0391], ["O", 0.0669, 0.5646, 0.4567], ["Si", 0.8207, 0.6396, 0.597], ["O", 0.8267, 0.3699, 0.1128], ["O", 0.2204, 0.1895, 0.2158], ["O", 0.3937, 0.6589, 0.6075], ["Si", 0.3466, 0.7984, 0.9161], ["O", 0.7422, 0.5678, 0.6715], ["Si", 0.3823, 0.161, 0.7091], ["O", 0.6314, 0.2367, 0.1247], ["Ge", 0.6232, 0.0998, 0.6729], ["O", 0.56, 0.2492, 0.9096], ["Ge", 0.3559, 0.1855, 0.1702], ["Ge", 0.0479, 0.2166, 0.062], ["O", 0.1226, 0.3838, 0.3365], ["O", 0.2482, 0.7343, 0.406], ["O", 0.6835, 0.6184, 0.1374], ["O", 0.0313, 0.2812, 0.1914], ["Ge", 0.1824, 0.498, 0.4121], ["Ge", 0.9441, 0.5973, 0.392], ["O", 0.9362, 0.6368, 0.6594], ["O", 0.5025, 0.3247, 0.4494], ["O", 0.1752, 0.1886, 0.0046], ["O", 0.625, 0.2092, 0.5825], ["O", 0.7224, 0.0469, 0.3006], ["Ge", 0.1259, 0.8897, 0.8364], ["O", 0.0845, 0.4859, 0.11], ["O", 0.8758, 0.6887, 0.1719], ["O", 0.8301, 0.9729, 0.9649], ["O", 0.9437, 0.7375, 0.3742], ["O", 0.568, 0.7976, 0.6562], ["O", 0.6107, 0.8999, 0.907], ["O", 0.0555, 0.9761, 0.9205], ["Ge", 0.6997, 0.8467, 0.6651], ["Ge", 0.7486, 0.869, 0.9166], ["Ge", 0.2311, 0.8743, 0.4241], ["O", 0.2451, 0.5488, 0.2963], ["O", 0.8502, 0.1403, 0.4693], ["O", 0.0573, 0.7947, 0.5468], ["O", 0.9831, 0.3065, 0.9755], ["O", 0.7629, 0.7644, 0.0094], ["O", 0.6872, 0.9825, 0.6275], ["O", 0.3104, 0.502, 0.7473], ["Ge", 0.1869, 0.0258, 0.6203], ["Ge", 0.5335, 0.3187, 0.5868], ["O", 0.168, 0.6476, 0.6728], ["Ge", 0.426, 0.6959, 0.1152], ["Si", 0.4258, 0.0047, 0.3122], ["O", 0.4008, 0.905, 0.9753], ["O", 0.9175, 0.9351, 0.4587], ["O", 0.7877, 0.2474, 0.2964], ["O", 0.5336, 0.7868, 0.1073], ["O", 0.7753, 0.7622, 0.5789], ["O", 0.2854, 0.1279, 0.6266], ["O", 0.2183, 0.8168, 0.9138], ["O", 0.642, 0.3748, 0.746], ["O", 0.2642, 0.4859, 0.5239], ["O", 0.194, 0.9779, 0.7531], ["O", 0.9387, 0.081, 0.3042], ["O", 0.5508, 0.4606, 0.5879], ["Ge", 0.9782, 0.0703, 0.4511], ["Ge", 0.0298, 0.4195, 0.2213], ["Ge", 0.7229, 0.3175, 0.197], ["Si", 0.9991, 0.8388, 0.4381], ["O", 0.9339, 0.4988, 0.2879], ["O", 0.4053, 0.0556, 0.1913], ["O", 0.0306, 0.6888, 0.0089], ["O", 0.968, 0.1044, 0.0793], ["O", 0.0962, 0.7003, 0.226], ["O", 0.9876, 0.8844, 0.1238], ["O", 0.4275, 0.2771, 0.2505], ["Ge", 0.2483, 0.2523, 0.8997], ["Ge", 0.2815, 0.5778, 0.632], ["O", 0.5459, 0.6004, 0.7761], ["O", 0.4024, 0.2313, 0.0459], ["Ge", 0.5908, 0.5153, 0.1548], ["Si", 0.8211, 0.1263, 0.3391], ["Ge", 0.4768, 0.708, 0.7117], ["Si", 0.8716, 0.3742, 0.9893], ["O", 0.3359, 0.1658, 0.833], ["O", 0.3204, 0.9345, 0.3359], ["O", 0.101, 0.8952, 0.3723], ["O", 0.3755, 0.6877, 0.9836]]}, "structure_after_r2scan": {"lattice_angstrom": [[12.041, -0.196, -0.357], [-0.196, 12.217, -0.346], [-0.357, -0.346, 12.929]], "sites_fractional": [["O", 0.4417, 0.7331, 0.8405], ["Ge", 0.2384, 0.6876, 0.2786], ["O", 0.9198, 0.4232, 0.9567], ["O", 0.7905, 0.2399, 0.9534], ["Ge", 0.5399, 0.9143, 0.0147], ["O", 0.1326, 0.5386, 0.9429], ["Ge", 0.2005, 0.4484, 0.8601], ["O", 0.5983, 0.0124, 0.1066], ["O", 0.2458, 0.9759, 0.5013], ["Ge", 0.0586, 0.7391, 0.637], ["O", 0.4463, 0.2791, 0.6827], ["O", 0.3518, 0.7359, 0.217], ["O", 0.6633, 0.4556, 0.2372], ["O", 0.776, 0.8234, 0.7997], ["O", 0.7062, 0.8576, 0.2265], ["O", 0.0367, 0.0657, 0.5762], ["O", 0.4922, 0.9425, 0.279], ["O", 0.1541, 0.3103, 0.8639], ["Ge", 0.3888, 0.2591, 0.3679], ["Ge", 0.6693, 0.4714, 0.7226], ["O", 0.4009, 0.1174, 0.3661], ["O", 0.0888, 0.1498, 0.4151], ["O", 0.6122, 0.448, 0.0269], ["O", 0.4664, 0.0674, 0.7091], ["O", 0.8231, 0.5642, 0.4869], ["Ge", 0.6974, 0.2512, 0.8467], ["Si", 0.7641, 0.7748, 0.1446], ["O", 0.2584, 0.3011, 0.4013], ["Ge", 0.624, 0.972, 0.2346], ["Ge", 0.1333, 0.247, 0.3356], ["O", 0.4856, 0.5813, 0.143], ["Ge", 0.0155, 0.9631, 0.9978], ["O", 0.3331, 0.4143, 0.9153], ["Ge", 0.0109, 0.7445, 0.1205], ["Ge", 0.0224, 0.5122, 0.0185], ["O", 0.6999, 0.1314, 0.7702], ["O", 0.0338, 0.8219, 0.7469], ["Ge", 0.555, 0.3129, 0.0239], ["O", 0.0586, 0.5937, 0.4415], ["Si", 0.8311, 0.6282, 0.6021], ["O", 0.8528, 0.3527, 0.1329], ["O", 0.2023, 0.1953, 0.2179], ["O", 0.3973, 0.5858, 0.6598], ["Si", 0.3514, 0.7909, 0.9116], ["O", 0.7703, 0.5627, 0.6876], ["Si", 0.3787, 0.168, 0.7157], ["O", 0.632, 0.2502, 0.123], ["Ge", 0.6046, 0.074, 0.6719], ["O", 0.5676, 0.258, 0.8992], ["Ge", 0.3396, 0.2104, 0.1435], ["Ge", 0.0908, 0.1878, 0.1125], ["O", 0.082, 0.3927, 0.3519], ["O", 0.2443, 0.7647, 0.3958], ["O", 0.721, 0.6476, 0.1529], ["O", 0.0183, 0.2574, 0.2251], ["Ge", 0.1656, 0.506, 0.4139], ["Ge", 0.919, 0.5949, 0.3956], ["O", 0.9623, 0.6318, 0.6385], ["O", 0.4853, 0.3213, 0.4565], ["O", 0.2258, 0.2142, 0.0397], ["O", 0.6044, 0.1646, 0.5705], ["O", 0.678, 0.082, 0.3139], ["Ge", 0.144, 0.9047, 0.8024], ["O", 0.068, 0.4527, 0.1356], ["O", 0.8957, 0.7935, 0.1792], ["O", 0.8741, 0.9751, 0.9606], ["O", 0.902, 0.7331, 0.3755], ["O", 0.5743, 0.7414, 0.6723], ["O", 0.6264, 0.9338, 0.9118], ["O", 0.0963, 0.9971, 0.8958], ["Ge", 0.6974, 0.8211, 0.6807], ["Ge", 0.7619, 0.8849, 0.9225], ["Ge", 0.2044, 0.9012, 0.3889], ["O", 0.246, 0.5515, 0.3156], ["O", 0.8394, 0.1611, 0.4725], ["O", 0.0456, 0.8147, 0.5287], ["O", 0.9996, 0.2405, 0.0198], ["O", 0.7503, 0.7949, 0.0213], ["O", 0.6597, 0.9484, 0.6369], ["O", 0.1915, 0.4997, 0.7391], ["Ge", 0.1775, 0.0474, 0.5991], ["Ge", 0.5346, 0.2888, 0.5795], ["O", 0.1957, 0.697, 0.6383], ["Ge", 0.4256, 0.7035, 0.1097], ["Si", 0.3863, 0.0214, 0.2738], ["O", 0.4044, 0.91, 0.959], ["O", 0.8932, 0.9429, 0.4516], ["O", 0.7784, 0.274, 0.312], ["O", 0.5368, 0.7922, 0.0845], ["O", 0.7839, 0.752, 0.5963], ["O", 0.2721, 0.1578, 0.6327], ["O", 0.2348, 0.8106, 0.8533], ["O", 0.7349, 0.3737, 0.7947], ["O", 0.2358, 0.4849, 0.53], ["O", 0.2093, 0.973, 0.7094], ["O", 0.9021, 0.0867, 0.3074], ["O", 0.6151, 0.408, 0.607], ["Ge", 0.9588, 0.0783, 0.4492], ["Ge", 0.9843, 0.4025, 0.2302], ["Ge", 0.724, 0.3324, 0.2044], ["Si", 0.9704, 0.8426, 0.4257], ["O", 0.8997, 0.5021, 0.2858], ["O", 0.3804, 0.0766, 0.1603], ["O", 0.9549, 0.6312, 0.0447], ["O", 0.0569, 0.0492, 0.1054], ["O", 0.1128, 0.6954, 0.2046], ["O", 0.0592, 0.8348, 0.0329], ["O", 0.4071, 0.2998, 0.2406], ["Ge", 0.2873, 0.2723, 0.9224], ["Ge", 0.2542, 0.5697, 0.6437], ["O", 0.5781, 0.5497, 0.7946], ["O", 0.4149, 0.2675, 0.036], ["Ge", 0.6221, 0.5414, 0.1379], ["Si", 0.7958, 0.1475, 0.3492], ["Ge", 0.4976, 0.6535, 0.7434], ["Si", 0.8905, 0.3112, 0.0109], ["O", 0.3422, 0.1783, 0.8353], ["O", 0.2715, 0.953, 0.2849], ["O", 0.0632, 0.8915, 0.3498], ["O", 0.3314, 0.7055, 0.0026]]}, "run_times": ["r²SCAN and HSE06 on the channel's crystal in our DFT code (4 atoms): 11 s on 16 vCPUs (Intel Xeon).", "melt, quench and vibrations of the glass with PET-MAD, 6 runs (120 atoms): 2,340 to 3,196 s each on 4 vCPUs (AMD EPYC).", "r²SCAN relaxation of the glass in our DFT code, 6 runs (120 atoms): 107 to 389 s each on 16 vCPUs (AMD EPYC, Intel Xeon).", "levels of the glass in our DFT code, once with HSE06 and twice with dielectric-dependent PBE0, 6 runs (120 atoms): 426 to 855 s each on 16 vCPUs (AMD EPYC, Intel Xeon).", "melt and quench of the insulator on the channel with PET-MAD, 10 runs (297 atoms): 1,102 to 2,751 s each on 16 vCPUs (AMD EPYC).", "r²SCAN relaxation of the stack in our DFT code, 10 runs (387 atoms): 268 to 694 s each on 16 vCPUs (AMD EPYC, Intel Xeon)."]}